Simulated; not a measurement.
{"formula": "CaYCuS3", "space_group": "Pnma", "property": "Bader charges", "method": {"name": "r²SCAN, with Bader's analysis of the density", "program": "our DFT code", "known_error": "In our tests on over 100 crystals, our DFT code's and VASP's mean charges of an element differed by 0.01 e in the median, and by about 0.3 e at most, in perchlorates, where our DFT code's match a calculation with all the electrons."}, "notes": ["Sites are numbered by element in the order of the structure's list, and are given only where an element's atoms differ by 0.05 e or more.", "A Bader charge is not an oxidation state: in a salt it's usually smaller, and in an alloy it also counts how the atoms share the space.", "Our own script averages the atoms' charges, and gives any maximum of the density on a bond between two like atoms of a non-metal or metalloid to those atoms.", "The remaining notes are on the crystal's structure and ground state.", "r²SCAN puts Cu's and Ag's filled d levels too high, so such a compound's gap is typically 0.6 to 1.1 eV too narrow, and can close."], "caution": "The crystal's structure or ground state is in some doubt; see the notes after the results.", "structure": {"cell": {"a": 10.774, "b": 3.929, "c": 11.235}, "sites": [["Ca", "4c", 0.1824, 0.25, 0.0035], ["Y", "4c", 0.0115, 0.25, 0.687], ["Cu", "4c", 0.2566, 0.25, 0.2846], ["S", "4c", 0.1097, 0.25, 0.4366], ["S", "4c", 0.2766, 0.25, 0.684], ["S", "4c", 0.4522, 0.25, 0.3621]], "relaxed_in": "r²SCAN", "starting_structure": "a calculated one from the Open Quantum Materials Database"}, "values": {"mean_charges_e": {"Ca": 1.53, "Y": 2.03, "Cu": 0.4, "S": -1.32}, "charges_of_unlike_sites_e": {"S1": -1.33, "S2": -1.27, "S3": -1.35}, "mean_basin_volumes_Å3": {"Ca": 13.3, "Y": 14.5, "Cu": 12.9, "S": 26.1}}, "ground_state": {"method": "r²SCAN", "program": "our DFT code", "energy_above_hull_meV_per_atom": 31, "magnetic_order": "none"}, "notes_on_the_results": {"notes": ["The remaining notes are on the crystal's structure and ground state.", "Started from a learned potential's guess instead, DFT relaxes the crystal into another form, with space group Pnma and 20.64 Å³ per atom, which is 31 meV per atom lower.", "The crystal lies 31 meV per atom above another structure of this formula, one from OQMD in space group Pnma too but with its atoms arranged differently."]}, "run_times": {"this_property": ["Our DFT code, r²SCAN single point with Bader charges (24 atoms, 90 k-points): 20 s on 16 vCPUs (Intel Xeon)."]}}